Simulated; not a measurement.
{"material": "amorphous Al₅₆B₄₄ oxynitride with 31% N", "family": "silicate glasses and oxynitrides", "design": {"base": "Al", "second": "B", "second_percent": 44, "third": null, "third_percent": 0, "fourth": null, "fourth_percent": 0, "nitrogen": 31}, "nominal_atomic_percent": {"Al": 24.36, "B": 19.14, "N": 17.51, "O": 38.98}, "method": "One cell of this glass, which learned potentials quenched from the melt and DFT then relaxed. One cell's values scatter about the glass's. Springs kept the hot anions from pairing. So fast a quench leaves more disorder than a real glass has, and the composition may really crystallise or unmix. VASP then calculated the cells in r²SCAN+rVV10 at one k-point, without spin. A cell counts as relaxed if no force is over 0.15 eV/Å. A learned potential proposes how the ions follow a strain or a field, and directions in which it slides are pinned. That can leave one cell's modulus a fifth too high. The moduli are Voigt's averages, an upper bound. Neighbours are counted within 1.32 times the cation's usual distance to its three nearest anions, and their means are over the cations. The mean bond length averages each kind of bond's median. The formation energy is from the elements' crystals and molecules, whose runs had their own cutoff and k-meshes, with no correction. The electrons' responses are plain r²SCAN's. The spectrum is of independent electrons on a finer mesh, with the empty bands raised by HSE06's shift. Tauc's line is fitted where α is 30,000 to 200,000 per cm, and no gap is given where it ends well below the cells' lowest transitions. The index is at 633 nm, from ε∞ in a finite field, with that spectrum's dispersion.", "check_against_measurements": {"summary": "Against measurements on dense films and bulk glasses of oxides and oxynitrides, this method's mean error, and its root-mean-square error in a change, were: density 1% low and 5% (45 cases); Young's modulus 18% low and 21% (29 cases); index 1% high and 3% (34 cases); dielectric constant κ 3% low and 37% (76 cases); Tauc gap 13% low and 23% (31 cases, and 1 with no value). Over amorphous materials of all sorts, they were 1% high and 2% for 50 bond lengths, and 1% high and 13% for 53 coordination numbers. No formation energy or thermal conductivity was compared.", "properties": {"density": {"bar": "met", "least_change_taken_as_resolved": "12%"}, "Young's modulus": {"bar": "missed, with an error in a change of 21% (23% among films), against a bar of 11% and 64% for predicting no change", "least_change_taken_as_resolved": "26%"}, "refractive index": {"bar": "missed, with an error in a change of 4.1% among films, against a bar of 3.5% and 19% for predicting no change", "least_change_taken_as_resolved": "7%"}, "dielectric constant κ": {"bar": "missed, with an error in a change of 37% (45% among films), against a bar of 15% and 90% for predicting no change", "least_change_taken_as_resolved": "57%"}, "Tauc gap": {"bar": "missed, with an error in a change of 23%, against a bar of 9% and 39% for predicting no change", "least_change_taken_as_resolved": "26%"}, "mean bond length": {"bar": "missed, with an error in a change of 2.7% among films, against a bar of 2% and 22% for predicting no change", "least_change_taken_as_resolved": "4%"}, "mean coordination number": {"bar": "missed, with an error in a change of 13% (15% among films), against a bar of 10% and 69% for predicting no change", "least_change_taken_as_resolved": "17%"}}}, "caution": "Some of these results are doubtful; see the notes after them.", "atoms_in_the_cell": {"Al": 24, "B": 20, "N": 18, "O": 39}, "density_g_per_cm3": 2.772, "mean_coordination": 3.773, "mean_bond_length_angstrom": 1.678, "formation_energy_ev_per_atom": -2.288, "static_dielectric_constant": 8.263, "refractive_index": 1.765, "tauc_gap_ev": 5.19, "electronic_dielectric_constant": 3.05, "hse06_gap_between_levels_at_gamma_ev": 4.762, "failures": ["It gave no elastic constants. They came out unstable, which this method's noise can cause."], "structure_from_the_learned_potential": {"cubic_cell_side_angstrom": 10.136, "positions_angstrom": {"Al": [[1.93, 5.102, 9.493], [7.514, 7.824, 2.685], [3.284, 0.96, 8.475], [5.952, 0.434, 1.779], [5.282, 9.633, 7.477], [4.272, 3.258, 10.064], [2.723, 4.042, 7.087], [5.363, 4.157, 4.875], [9.191, 4.025, 0.77], [6.066, 2.474, 7.049], [8.141, 2.165, 3.119], [3.055, 1.561, 1.485], [7.481, 9.251, 10.101], [3.587, 4.517, 2.813], [5.292, 5.52, 7.209], [10.12, 1.205, 0.307], [8.829, 0.759, 6.244], [2.46, 9.323, 4.725], [7.209, 2.182, 9.57], [4.965, 1.619, 4.045], [2.915, 7.661, 8.143], [0.459, 0.821, 2.955], [3.882, 7.268, 0.794], [7.733, 5.084, 8.16]], "B": [[1.828, 9.273, 1.085], [0.701, 9.02, 6.802], [2.456, 1.002, 6.02], [0.733, 6.453, 7.164], [8.278, 6.433, 0.5], [5.735, 8.398, 4.858], [5.245, 6.249, 3.271], [3.093, 6.445, 4.763], [9.702, 8.599, 0.093], [1.336, 4.756, 4.362], [0.15, 2.59, 4.61], [6.107, 7.495, 8.897], [8.803, 2.631, 7.5], [1.731, 4.149, 1.681], [6.873, 6.097, 4.604], [1.119, 1.763, 7.757], [9.358, 6.74, 5.195], [9.687, 4.584, 6.22], [7.442, 4.991, 2.471], [10.07, 8.508, 3.739]], "N": [[8.195, 3.814, 2.304], [5.691, 9.31, 5.762], [3.085, 3.5, 1.37], [7.676, 1.726, 7.608], [7.758, 6.245, 1.783], [0.31, 3.973, 5.124], [1.72, 9.942, 6.278], [1.214, 7.768, 7.391], [9.106, 1.706, 4.675], [8.889, 3.996, 7.232], [6.001, 7.443, 3.884], [2.346, 2.103, 7.003], [1.511, 0.561, 1.373], [0.828, 4.374, 0.609], [1.758, 4.707, 3.026], [9.713, 6.061, 6.394], [6.351, 5.164, 3.481], [8.607, 7.721, 10.122]], "O": [[4.333, 3.25, 3.736], [8.424, 5.268, 9.798], [4.197, 5.728, 4.263], [5.977, 3.235, 0.09], [6.376, 5.527, 5.773], [6.599, 1.304, 3.153], [1.321, 1.28, 8.992], [1.008, 9.404, 3.656], [4.949, 1.248, 7.69], [9.247, 9.898, 9.865], [6.652, 6.504, 8.118], [6.455, 8.835, 8.597], [3.101, 7.757, 4.604], [5.98, 2.505, 5.331], [4.107, 6.767, 7.281], [8.947, 8.79, 3.089], [0.192, 7.479, 4.578], [8.19, 6.599, 4.521], [3.061, 8.733, 1.309], [3.263, 4.053, 8.826], [4.428, 6.125, 2.062], [9.51, 9.328, 6.62], [1.204, 2.109, 3.867], [4.338, 0.816, 2.467], [6.645, 8.951, 1.615], [6.709, 0.719, 0.197], [1.432, 5.296, 7.752], [3.823, 1.514, 10.023], [6.263, 4.073, 7.861], [0.832, 8.425, 0.587], [8.955, 2.553, 9.87], [10.002, 1.876, 7.232], [3.384, 0.801, 4.954], [3.646, 9.323, 8.27], [2.096, 5.607, 5.241], [9.259, 1.334, 1.958], [4.272, 4.227, 6.366], [2.726, 6.668, 9.715], [5.288, 7.276, 9.909]]}}, "structure_relaxed_by_dft": {"cubic_cell_side_angstrom": 10.139, "positions_angstrom": {"Al": [[1.933, 5.111, 9.499], [7.533, 7.83, 2.689], [3.28, 0.965, 8.478], [5.949, 0.424, 1.781], [5.277, 9.638, 7.474], [4.274, 3.272, 10.082], [2.733, 4.045, 7.104], [5.368, 4.16, 4.877], [9.189, 4.027, 0.769], [6.059, 2.481, 7.056], [8.138, 2.152, 3.112], [3.051, 1.563, 1.486], [7.485, 9.263, 10.1], [3.586, 4.513, 2.826], [5.299, 5.525, 7.208], [10.123, 1.204, 0.293], [8.817, 0.747, 6.241], [2.481, 9.33, 4.726], [7.21, 2.184, 9.572], [4.959, 1.615, 4.053], [2.917, 7.667, 8.145], [0.451, 0.819, 2.955], [3.891, 7.273, 0.791], [7.743, 5.09, 8.16]], "B": [[1.826, 9.279, 1.084], [0.702, 9.02, 6.8], [2.453, 1.012, 6.024], [0.728, 6.454, 7.169], [8.286, 6.436, 0.505], [5.74, 8.41, 4.851], [5.245, 6.246, 3.272], [3.099, 6.441, 4.787], [9.7, 8.6, 0.082], [1.329, 4.758, 4.378], [0.148, 2.591, 4.611], [6.112, 7.496, 8.904], [8.805, 2.621, 7.515], [1.718, 4.163, 1.698], [6.874, 6.107, 4.594], [1.117, 1.762, 7.746], [9.368, 6.74, 5.197], [9.686, 4.58, 6.238], [7.451, 4.987, 2.472], [10.09, 8.51, 3.742]], "N": [[8.201, 3.809, 2.309], [5.707, 9.33, 5.752], [3.075, 3.497, 1.383], [7.673, 1.722, 7.617], [7.782, 6.245, 1.794], [0.301, 3.971, 5.132], [1.724, 9.951, 6.274], [1.212, 7.77, 7.401], [9.12, 1.687, 4.664], [8.896, 3.988, 7.249], [6.015, 7.443, 3.888], [2.338, 2.124, 7.002], [1.506, 0.562, 1.367], [0.824, 4.392, 0.618], [1.746, 4.723, 3.041], [9.714, 6.062, 6.4], [6.353, 5.16, 3.477], [8.605, 7.726, 10.124]], "O": [[4.332, 3.247, 3.744], [8.427, 5.273, 9.799], [4.198, 5.721, 4.27], [5.982, 3.238, 0.092], [6.374, 5.538, 5.771], [6.595, 1.293, 3.158], [1.321, 1.27, 8.984], [1.028, 9.409, 3.654], [4.94, 1.25, 7.682], [9.245, 9.905, 9.851], [6.66, 6.506, 8.123], [6.447, 8.847, 8.602], [3.102, 7.754, 4.611], [5.985, 2.508, 5.334], [4.114, 6.78, 7.274], [8.96, 8.798, 3.099], [0.207, 7.476, 4.578], [8.2, 6.603, 4.518], [3.064, 8.735, 1.301], [3.277, 4.07, 8.842], [4.418, 6.128, 2.065], [9.508, 9.319, 6.599], [1.205, 2.117, 3.857], [4.335, 0.819, 2.463], [6.661, 8.951, 1.62], [6.713, 0.725, 0.204], [1.438, 5.296, 7.76], [3.818, 1.528, 10.024], [6.271, 4.079, 7.856], [0.826, 8.428, 0.587], [8.96, 2.556, 9.863], [9.992, 1.851, 7.23], [3.398, 0.801, 4.954], [3.643, 9.326, 8.275], [2.105, 5.594, 5.266], [9.265, 1.34, 1.945], [4.279, 4.226, 6.369], [2.739, 6.675, 9.711], [5.307, 7.272, 9.929]]}}, "notes_on_the_results": {"known_limit": "Over the 6 cells of amorphous Al₅₆B₄₄ oxynitride with 31% N, 6 of the 115 B atoms have only two neighbours. The learned potential's fast quench often leaves such atoms, so boron's coordination here, and the properties that depend on it, needn't be a real glass's."}, "run_times": ["melt and quench on the learned potential PET-MAD-S 1.6 (with VASP's single points, to correct its pressure), 6 runs (99 to 101 atoms): 5,731 to 6,904 s each on 4 vCPUs (AMD EPYC).", "r²SCAN+rVV10 relaxation in VASP, 6 runs (99 to 101 atoms): 229 to 369 s each on 16 vCPUs (AMD EPYC, Intel Xeon).", "r²SCAN response to a field in VASP, 4 runs (99 to 101 atoms): 457 to 1,002 s each on 16 vCPUs (AMD EPYC, Intel Xeon).", "r²SCAN+rVV10 force constants in VASP, 4 runs (99 to 101 atoms): 305 to 664 s each on 16 vCPUs (AMD EPYC).", "r²SCAN+rVV10 elastic constants in VASP, 5 runs (99 to 101 atoms): 532 to 1,646 s each on 16 vCPUs (AMD EPYC, Intel Xeon).", "HSE06 levels in VASP, 4 runs (99 to 101 atoms): 81 to 107 s each on 16 vCPUs (AMD EPYC, Intel Xeon).", "r²SCAN optical spectrum in VASP, 4 runs (99 to 101 atoms): 348 to 437 s each on 16 vCPUs (AMD EPYC, Intel Xeon).", "r²SCAN+rVV10 elastic constants in VASP, with no result: 955 s on 16 vCPUs (AMD EPYC)."]}